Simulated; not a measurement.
{"material": "amorphous SiO₂/largely crystalline HfO₂ with an oxide layer of 50% Be and 50% Mg", "family": "dipole layers between amorphous silica and largely crystalline hafnia", "design": {"dopant": "Mg", "codopant": "Be", "share": 50}, "added_cations_1e14_per_cm2": {"Be": 3.63, "Mg": 3.63}, "method": "Learned potentials made this structure. NEP89 quenched the two films, and PET-MAD relaxed them, and then, with every mass set to 25 u, melted the middle of the stack at 5000 K, held it at 3200 K for 4.5 ps, cooled it to 1400 K in 9 ps and then to 100 K, and relaxed it. r²SCAN at 500 eV (PAW, Γ point, dipole correction) then relaxed it for up to 12 steps, towards 0.12 eV/Å. Atoms tagged 0 stayed where the potentials put them, and those tagged 2 moved as one body. The undoped stacks' and crystalline oxides' values were calculated beforehand in the DFT code, with the same PAW files. A threshold shift is the vacuum step of a blank, which is the same stack with a layer of HfO₂, less this stack's.", "check_against_measurements": "This method missed its check: for six elements, differences between mean shifts were 0.32 V off, where 0.25 was allowed and predicting no change gives 0.44. That supports a large change's direction, and not its size. The other quantities are unchecked. No measured shift was compared for Be.", "limits": "There is no silicon channel, gate metal or fixed charge, and the layer was put at the interface by hand. The potentials have no explicit long-range electrostatics. PET-MAD's energies favour large dipoles more than r²SCAN's do, so it probably exaggerates differences between layers. The slab's free faces can set its gap. The melt's height is fixed by an assumed volume for each oxide, which the added thickness mostly repeats.", "note": "This is one small glass. Its step scatters from glass to glass by 0.6 to 1.2 V, depending on the layer, so only the mean of many is a prediction. A state's shares are as the DFT code divides it among the atoms, and another division would give other shares.", "zero_of_the_shifts": "The blank only adds HfO₂ to HfO₂, which should shift nothing, yet its vacuum step lies 0.26 ± 0.05 V from that of the stack with no layer, for an unknown cause. So the zero of these shifts is unsure by about that much, and those from the blank were mostly more negative than the measured ones. This layer's mean shift is negative from the blank and positive from the stack with no layer, so the calculation doesn't show which way it moves a threshold.", "threshold_shift_of_all_cells_V": {"mean": -0.134, "standard_error": 0.073, "cells": 125, "mean_from_the_stack_with_no_layer": 0.137}, "r2SCAN": {"vacuum_step_hafnia_less_silica_eV": -0.993, "slab_gap_eV": 4.196, "highest_filled_state_shares": {"Si": 0.0, "O": 0.94, "Hf": 0.05, "Mg": 0.0, "Be": 0.0}, "lowest_empty_state_shares": {"Si": 0.01, "O": 0.49, "Hf": 0.48, "Mg": 0.02, "Be": 0.01}, "threshold_shift_V": -0.612, "largest_force_left_eV_per_angstrom": 0.112, "dopants": {"Be": {"effective_coordination_number": 3.18, "oxygen_bond_angstrom": 1.554, "share_of_its_oxygens_on_Si": 0.33, "share_of_its_oxygens_on_Hf": 0.75}, "Mg": {"effective_coordination_number": 4.5, "oxygen_bond_angstrom": 2.034, "share_of_its_oxygens_on_Si": 0.33, "share_of_its_oxygens_on_Hf": 0.83}}, "Si_O_Si_bridges": 41, "oxygens_on_one_Si": 14, "O_O_bonds": 0}, "structure_from_the_learned_potentials": {"cell_angstrom": [10.5, 10.5, 28.0], "elements": "Si Si O O Si O O Si O Si Si Si O O O O Si Si O O O O Si O O O O O Si O Si O O O O O Si O Si O Si O O O O O O O O O Si O Si Si Si Si O Si O O O O O Si Si O O O O O O Si O Hf O Hf O O O O O O O O O Hf O Hf Hf O O O O O O Hf Hf O Hf Hf O O O O O O Hf Hf O Hf Hf Hf O O Hf O Hf O O Hf O Hf O O Hf Hf O Hf O O O O O O Hf O O O O Hf O Hf O O O O O Mg O O Be O Mg Mg Mg Be Be O Be O", "tags": "0110000100011010001011010101101001010110101110000001011100011110110101012221211111212112122112121111211222211121222122222222121122211122112211111111111111111111", "positions_angstrom": [[4.136, 7.156, 6.524], [8.66, 9.644, 13.43], [7.582, 2.055, 10.87], [8.192, 3.64, 8.842], [0.783, 10.255, 6.176], [3.46, 0.611, 9.208], [5.888, 6.121, 8.742], [3.907, 6.598, 11.898], [10.328, 5.417, 8.121], [1.398, 2.364, 6.669], [1.23, 7.497, 6.095], [2.578, 3.167, 15.032], [8.98, 9.51, 11.806], [1.045, 3.868, 6.245], [2.698, 2.85, 10.328], [9.166, 0.664, 9.041], [3.33, 0.616, 7.6], [4.938, 7.411, 9.139], [0.064, 9.167, 17.244], [4.761, 0.127, 7.061], [6.843, 2.979, 13.16], [4.519, 6.918, 13.317], [5.347, 4.935, 7.72], [3.088, 0.625, 11.796], [4.253, 4.158, 8.63], [8.975, 0.659, 13.939], [7.31, 9.97, 7.277], [1.137, 6.17, 10.11], [9.254, 8.041, 11.179], [4.71, 5.647, 6.405], [8.526, 3.271, 10.366], [0.608, 2.029, 8.05], [0.932, 1.259, 5.54], [1.069, 0.696, 10.251], [3.703, 7.352, 8.083], [3.814, 5.09, 11.231], [5.804, 9.42, 7.345], [5.199, 2.931, 10.961], [7.96, 5.693, 12.363], [8.168, 1.87, 6.895], [10.466, 1.527, 9.441], [9.794, 10.191, 6.772], [9.493, 8.591, 14.326], [5.836, 0.781, 12.525], [2.378, 7.072, 12.222], [0.265, 6.257, 5.652], [1.03, 7.616, 7.724], [5.348, 8.243, 6.277], [2.071, 10.156, 7.194], [5.714, 8.797, 8.849], [7.937, 3.423, 7.269], [10.051, 2.757, 10.398], [8.584, 0.428, 7.519], [2.594, 1.223, 10.411], [4.015, 3.806, 10.25], [1.056, 6.306, 11.717], [6.418, 3.913, 7.092], [10.377, 4.962, 6.558], [2.784, 7.264, 5.667], [4.521, 7.475, 10.681], [0.046, 7.562, 12.066], [8.384, 4.564, 11.31], [6.473, 5.499, 12.985], [0.256, 6.779, 8.889], [6.322, 2.181, 11.869], [7.989, 7.106, 11.569], [2.973, 2.084, 6.971], [9.646, 7.772, 9.614], [0.846, 8.879, 5.325], [0.644, 5.049, 12.592], [8.918, 4.305, 6.314], [5.955, 10.426, 13.93], [3.585, 0.285, 22.611], [10.205, 7.283, 21.148], [6.071, 2.033, 20.848], [0.732, 7.209, 17.184], [6.069, 5.532, 20.855], [7.792, 8.11, 17.211], [6.451, 7.001, 15.24], [1.794, 7.36, 15.406], [4.516, 5.593, 16.915], [1.377, 2.506, 14.064], [0.82, 9.031, 20.855], [4.819, 2.118, 17.148], [0.817, 5.534, 20.861], [0.038, 1.328, 14.993], [6.294, 4.023, 15.307], [2.292, 2.034, 22.24], [3.562, 9.103, 18.579], [8.834, 3.782, 22.616], [8.794, 2.038, 20.652], [9.458, 3.119, 14.931], [10.12, 0.27, 19.094], [3.547, 2.04, 20.656], [4.723, 0.345, 19.018], [10.205, 3.783, 21.145], [8.996, 1.969, 18.45], [2.223, 4.741, 14.808], [10.452, 4.765, 14.489], [5.91, 3.971, 17.236], [6.07, 9.032, 20.852], [1.862, 5.535, 17.13], [7.067, 5.526, 17.833], [3.546, 9.031, 20.659], [3.583, 3.782, 22.614], [8.792, 5.532, 20.659], [2.291, 5.532, 22.244], [5.988, 0.496, 17.308], [4.811, 7.323, 18.99], [8.949, 9.051, 18.512], [2.291, 9.031, 22.243], [3.063, 0.744, 13.693], [8.834, 0.286, 22.606], [8.832, 7.283, 22.618], [7.54, 9.031, 22.24], [7.636, 0.165, 18.388], [10.208, 0.283, 21.139], [6.392, 3.782, 22.665], [3.542, 5.532, 20.658], [7.542, 2.034, 22.236], [3.582, 7.282, 22.613], [4.958, 0.284, 21.141], [6.395, 0.285, 22.666], [1.142, 3.781, 22.672], [3.243, 5.444, 18.587], [7.54, 5.532, 22.243], [9.692, 3.729, 18.939], [3.183, 2.118, 18.404], [1.145, 0.284, 22.666], [1.142, 7.285, 22.675], [6.392, 7.283, 22.668], [2.26, 3.737, 18.934], [2.213, 0.202, 18.173], [2.262, 7.577, 18.502], [4.954, 3.782, 21.14], [8.794, 9.029, 20.657], [7.437, 2.487, 17.263], [3.853, 2.506, 14.281], [0.82, 2.035, 20.852], [4.955, 7.281, 21.142], [4.444, 9.954, 14.215], [5.966, 7.176, 17.176], [9.871, 7.184, 18.895], [4.782, 3.904, 18.99], [6.472, 0.732, 15.265], [9.915, 6.025, 16.048], [2.325, 2.527, 16.477], [7.54, 2.441, 15.016], [10.285, 1.284, 16.944], [7.078, 9.295, 13.635], [5.819, 6.634, 13.929], [8.861, 5.763, 13.71], [8.818, 5.464, 18.681], [0.981, 8.415, 13.988], [8.427, 7.182, 15.291], [2.44, 5.966, 15.736], [0.646, 0.091, 17.819], [5.033, 9.147, 17.093], [6.283, 4.207, 13.833], [1.373, 10.351, 14.323]]}, "structure_after_r2SCAN": {"cell_angstrom": [10.5, 10.5, 28.0], "elements": "Si Si O O Si O O Si O Si Si Si O O O O Si Si O O O O Si O O O O O Si O Si O O O O O Si O Si O Si O O O O O O O O O Si O Si Si Si Si O Si O O O O O Si Si O O O O O O Si O Hf O Hf O O O O O O O O O Hf O Hf Hf O O O O O O Hf Hf O Hf Hf O O O O O O Hf Hf O Hf Hf Hf O O Hf O Hf O O Hf O Hf O O Hf Hf O Hf O O O O O O Hf O O O O Hf O Hf O O O O O Mg O O Be O Mg Mg Mg Be Be O Be O", "tags": "0110000100011010001011010101101001010110101110000001011100011110110101012221211111212112122112121111211222211121222122222222121122211122112211111111111111111111", "positions_angstrom": [[4.136, 7.156, 6.524], [8.664, 9.678, 13.332], [7.589, 2.052, 10.83], [8.192, 3.64, 8.842], [0.783, 10.255, 6.176], [3.46, 0.611, 9.208], [5.888, 6.121, 8.742], [3.915, 6.57, 11.896], [10.328, 5.417, 8.121], [1.398, 2.364, 6.669], [1.23, 7.497, 6.095], [2.756, 3.152, 14.912], [8.994, 9.538, 11.714], [1.045, 3.868, 6.245], [2.692, 2.832, 10.33], [9.166, 0.664, 9.041], [3.33, 0.616, 7.6], [4.938, 7.411, 9.139], [0.274, 9.206, 17.093], [4.761, 0.127, 7.061], [6.892, 2.968, 13.097], [4.492, 6.802, 13.35], [5.347, 4.935, 7.72], [3.117, 0.572, 11.758], [4.253, 4.158, 8.63], [9.002, 0.697, 13.821], [7.31, 9.97, 7.277], [1.163, 6.176, 10.08], [9.254, 8.058, 11.125], [4.71, 5.647, 6.405], [8.542, 3.274, 10.363], [0.608, 2.029, 8.05], [0.932, 1.259, 5.54], [1.063, 0.679, 10.249], [3.703, 7.352, 8.083], [3.78, 5.078, 11.21], [5.804, 9.42, 7.345], [5.209, 2.942, 10.929], [7.998, 5.713, 12.348], [8.168, 1.87, 6.895], [10.468, 1.523, 9.44], [9.794, 10.191, 6.772], [9.506, 8.639, 14.229], [5.821, 0.786, 12.476], [2.4, 7.116, 12.159], [0.265, 6.257, 5.652], [1.03, 7.616, 7.724], [5.348, 8.243, 6.277], [2.071, 10.156, 7.194], [5.714, 8.797, 8.849], [7.937, 3.423, 7.269], [10.065, 2.756, 10.396], [8.584, 0.428, 7.519], [2.588, 1.206, 10.407], [4.004, 3.794, 10.24], [1.084, 6.326, 11.68], [6.418, 3.913, 7.092], [10.377, 4.962, 6.558], [2.784, 7.264, 5.667], [4.57, 7.451, 10.698], [0.067, 7.592, 11.99], [8.425, 4.573, 11.304], [6.503, 5.498, 12.934], [0.256, 6.779, 8.889], [6.326, 2.178, 11.824], [8.008, 7.118, 11.543], [2.973, 2.084, 6.971], [9.631, 7.765, 9.567], [0.846, 8.879, 5.325], [0.656, 5.09, 12.564], [8.918, 4.305, 6.314], [5.995, 10.441, 13.883], [3.799, 0.328, 22.481], [10.419, 7.326, 21.018], [6.285, 2.077, 20.718], [0.889, 7.239, 17.067], [6.283, 5.576, 20.725], [7.972, 8.165, 17.126], [6.543, 7.056, 15.158], [1.623, 7.206, 15.095], [4.771, 5.601, 16.846], [1.616, 2.327, 13.993], [1.034, 9.074, 20.725], [5.076, 2.152, 17.067], [1.031, 5.577, 20.731], [0.134, 1.287, 14.828], [6.487, 4.067, 15.236], [2.506, 2.077, 22.11], [3.755, 9.17, 18.455], [9.047, 3.825, 22.486], [9.008, 2.082, 20.522], [9.661, 3.149, 14.78], [10.362, 0.312, 18.954], [3.761, 2.083, 20.526], [4.94, 0.379, 18.907], [10.418, 3.826, 21.015], [9.238, 2.01, 18.314], [2.274, 4.678, 14.641], [10.509, 4.887, 14.495], [6.155, 4.004, 17.162], [6.284, 9.075, 20.722], [2.089, 5.613, 16.943], [7.279, 5.575, 17.765], [3.759, 9.074, 20.529], [3.797, 3.826, 22.484], [9.005, 5.575, 20.529], [2.505, 5.575, 22.114], [6.2, 0.518, 17.222], [4.991, 7.359, 18.878], [9.167, 9.108, 18.392], [2.505, 9.075, 22.113], [3.145, 0.743, 13.644], [9.048, 0.329, 22.476], [9.046, 7.326, 22.488], [7.754, 9.074, 22.11], [7.874, 0.219, 18.273], [10.422, 0.326, 21.009], [6.606, 3.825, 22.536], [3.756, 5.575, 20.528], [7.756, 2.077, 22.106], [3.796, 7.325, 22.483], [5.172, 0.327, 21.011], [6.608, 0.328, 22.536], [1.356, 3.824, 22.542], [3.454, 5.5, 18.446], [7.754, 5.575, 22.113], [9.923, 3.765, 18.804], [3.415, 2.191, 18.292], [1.359, 0.327, 22.536], [1.356, 7.328, 22.545], [6.606, 7.327, 22.538], [2.467, 3.809, 18.794], [2.431, 0.247, 18.031], [2.466, 7.64, 18.31], [5.168, 3.826, 21.01], [9.008, 9.072, 20.528], [7.695, 2.524, 17.122], [4.036, 2.532, 14.132], [1.034, 2.078, 20.722], [5.169, 7.324, 21.012], [4.51, 9.952, 14.241], [6.147, 7.201, 17.112], [10.1, 7.239, 18.774], [4.975, 3.924, 18.878], [6.6, 0.749, 15.174], [9.921, 6.01, 16.138], [2.599, 2.593, 16.392], [7.698, 2.458, 14.906], [10.507, 1.31, 16.782], [7.093, 9.31, 13.524], [5.85, 6.609, 13.908], [8.897, 5.821, 13.697], [9.072, 5.506, 18.503], [0.958, 8.431, 13.77], [8.51, 7.236, 15.268], [2.453, 5.95, 15.48], [0.868, 0.128, 17.669], [5.23, 9.185, 17.0], [6.34, 4.192, 13.772], [1.438, 10.294, 14.205]]}, "run_times": ["melt and quench of 2 cells with the learned potential PET-MAD, 64 runs (160 atoms): 2,148 to 7,943 s each on 4 vCPUs (AMD EPYC, Intel Xeon).", "r²SCAN relaxation, 126 runs (160 atoms): 101 to 791 s each on 16 vCPUs (AMD EPYC, Intel Xeon).", "HSE06 single point, 4 runs (160 atoms): 426 to 880 s each on 16 vCPUs (AMD EPYC, Intel Xeon)."]}